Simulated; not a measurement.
{"formula": "ZnO", "space_group": "P6_3mc", "property": "quasiparticle band gap", "method": {"name": "G₀W₀ from r²SCAN with the DFT code's correction for the incomplete basis and the self-energy's off-diagonal terms, without phonons or spin–orbit coupling, but for the values that name the coupling", "program": "The DFT code, with the basis correction and the off-diagonal terms from", "known_error": "In our tests on 8 compounds of Zn, G₀W₀ from r²SCAN with the basis correction and the self-energy's diagonal alone missed 4 measured band gaps by 0.3 eV on average (by 11% in the median) and by 0.6 at worst, and was too wide in 3 and too narrow in 1. It lay from 0.13 eV below to 1.20 eV above the 4 measured optical gaps, which excitons can lower, and differed from them by 18% in the median. Spin–orbit coupling was included in those tests. This record also has the off-diagonal terms, which usually narrow the gaps of Zn's oxides. With them and with spin–orbit coupling, in 3 compounds of Zn, G₀W₀ from r²SCAN missed 3 measured band gaps by 0.2 eV on average (by 9% in the median) and by 0.3 at worst, and was too wide in 2 and too narrow in 1."}, "notes": ["For the gap with spin–orbit coupling, each band edge is moved as the coupling moves it in r²SCAN.", "Excitons absorb light below this gap: by some tens of meV in a covalent semiconductor, by up to several tenths of an eV in an oxide, and by 1 to 4 eV where molecular ions or separate groups, such as NO₂⁻ or VO₄³⁻, hold them.", "The remaining notes are on the crystal's structure and ground state.", "A crystal with this formula and space group has been made, but this one began from another, predicted structure, and needn't have the same arrangement of atoms."], "structure": {"cell": {"a": 3.224, "c": 15.732}, "sites": [["Zn", "2a", 0, 0, 0], ["Zn", "2b", "1/3", "2/3", 0.1665], ["Zn", "2b", "1/3", "2/3", 0.8333], ["O", "2a", 0, 0, 0.1252], ["O", "2b", "1/3", "2/3", 0.292], ["O", "2b", "1/3", "2/3", 0.9588]], "relaxed_in": "r²SCAN", "starting_structure": "a calculated one from the Open Quantum Materials Database"}, "values": {"band_gap_eV": 2.99, "gap_type": "direct", "valence_top_at": "Γ", "conduction_bottom_at": "Γ", "least_direct_gap_eV": 2.99, "numerical_error_eV": 0.27, "quasiparticle_weight_at_valence_top": 0.75, "quasiparticle_weight_at_conduction_bottom": 0.82, "gap_between_the_same_states_in_r²SCAN_eV": 1.16, "gap_between_the_same_states_with_bare_exchange_eV": 10.9, "band_gap_with_spin_orbit_eV": 2.97, "least_direct_gap_with_spin_orbit_eV": 2.97}, "measured": ["Measured on ZnO (phase not stated): band gap 3.4 eV (bulk, experimental value).", "Measured on ZnO (wurtzite, P63mc): band gap 3.4 eV (300 K).", "Measured on ZnO (wurtzite, P63mc): band gap 3.37 eV (bulk).", "Measured on ZnO (wurtzite, P63mc): band gap 3.2 eV.", "Measured on ZnO (phase not stated): band gap 3.37 eV (bulk literature value).", "Measured on ZnO (wurtzite, P63mc): band gap 3.38 eV."], "ground_state": {"method": "r²SCAN", "program": "dft", "energy_above_hull_meV_per_atom": 6, "band_gap_eV": 1.16, "magnetic_order": "none"}, "notes_on_the_results": {"notes": ["On 200 k-points, with the screening and the empty bands cut off at 100 eV, G₀W₀'s gap is an unconverged 2.42 eV between the two states that form the edges with the basis correction, but before the bands mix. Extrapolating the mesh, from 128 and 200 points, changes that by +0.02 eV. The DFT code's own correction for the incomplete basis, taken from two further runs on that finer mesh, one without it and one with it and with the program's own choice of bands and screening cutoff, changes it by +0.67 eV. The self-energy's off-diagonal terms, which let the bands mix, are from one more run on that mesh, and change the gap by −0.12 eV. The numerical error is about ±0.27 eV, mostly from the basis. The basis's share of that error isn't measured for this crystal, but is taken as 40% of the correction, and at least 0.25 eV. That of the mixing isn't estimated, and is left out.", "G₀W₀ more than doubles r²SCAN's gap, so it depends more than usual on that start. In our tests on 14 such crystals (with an extrapolated basis), a start from HSE06 gave 0.1 to 1.3 eV more, with a median of 0.45.", "Where r²SCAN mixes Zn's filled 3d levels into the valence top, the off-diagonal terms can undo part of that and raise the top, though no second code has checked by how much.", "The weights Z, the gaps between the same states and any remark on the bands' order are for the states before they mix.", "The compact d levels of Zn converge very slowly with the basis in GW, so where they form a band edge, the gap rests on the DFT code's correction for that basis, and may be off by a few tenths of an eV. Its accuracy isn't established for Zn, where the error may be larger.", "The quasiparticle equation is linearised, but for the off-diagonal terms' effect, which is the difference between its roots with and without them. The weights Z are from the runs without the basis correction.", "The DFT code gives the quasiparticle levels and their correction for the basis, and our own scripts extrapolate them in k-points and interpolate them onto a denser mesh of k-points.", "The remaining notes are on the crystal's structure and ground state.", "The crystal lies 6 meV per atom above another structure of this formula, a measured one (COD 2300450) in space group P6_3mc too but with its atoms arranged differently."]}, "run_times": {"this_property": ["G₀W₀@r²SCAN quasiparticle energies with their ground state (12 atoms, 54 k-points, 376 bands, 100 eV screening cutoff): 34 s on 4 vCPUs (AMD EPYC).", "G₀W₀@r²SCAN quasiparticle energies with their ground state, 2 runs (12 atoms, 376 bands, 100 eV screening cutoff): 60 s (128 k-points) and 2.0 min (200 k-points) on 16 vCPUs (AMD EPYC).", "r²SCAN single point with band energies (12 atoms, 98 k-points, bands at 42 k-points): 11 s on 4 vCPUs (AMD EPYC).", "G₀W₀@r²SCAN quasiparticle energies without the basis correction, with their ground state (12 atoms, 200 k-points, 376 bands, 100 eV screening cutoff): 25 min on 4 vCPUs (Intel Xeon).", "G₀W₀@r²SCAN quasiparticle energies with the basis correction, with their ground state (12 atoms, 200 k-points, 256 bands, 100 eV screening cutoff): 26 min on 4 vCPUs (Intel Xeon).", "G₀W₀@r²SCAN quasiparticle energies with the basis correction and off-diagonal terms, with their ground state (12 atoms, 200 k-points, 256 bands, 100 eV screening cutoff): 11 min on 4 vCPUs (Intel Xeon).", "r²SCAN+SOC single point with band energies (12 atoms, 98 k-points, with a search for the band edges over many further k-points): 9 s on 16 vCPUs (AMD EPYC).", "Together these used 5.1 vCPU-hours."]}}